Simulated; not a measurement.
{"capacitor": "A film of polar (Pca2₁) Hf₀.₅Zr₀.₅O₂ (001), 8 cation planes thick, at the polar bulk's lattice, between O-ended RuO₂(100) electrodes, with 1/2 H added for each outermost cation at the top face", "model": "It's a periodic stack at 0 K, which starts as one domain with abrupt, coherent interfaces, though the search may move their outermost anions. One slab of the electrode joins the film's top to the next image's bottom, which shorts the capacitor. The cell's area is 79.2 Å², each plane has 6 of the film's cations, and the electrodes are strained onto it. The alloy is one ordered arrangement, with the same composition in every layer, so its gap can differ from a random alloy's. Unless a change is named, the film starts stoichiometric, with each face ending in half of a plane of O, one for each outermost cation. Polarisation is counted from the cubic fluorite's, with every O kept between its two planes of cations.", "method": "Plane-wave PAW DFT in VASP 6.6.1 at 520 eV, with 2 irreducible k-points, Gaussian smearing of 0.15 eV and no spin. For each face the learned potential PET-MAD proposed structures, from a basin-hopping search of the registry and the outermost atoms' places, at one orientation of the electrode. Where it found several low ones, they were ranked by three DFT steps each, in a film of 6 cation planes whose middle was held as in the bulk. The whole stack's atoms and its third cell vector were then relaxed in r²SCAN+rVV10, with PET-MAD proposing the steps. Every other method is a single point on that structure. A barrier is the distance from the Fermi level to the film's band edge, extrapolated to its outermost cations along the straight line of the electrostatic potential at its middle's atoms, whose slope is the field. In a polar (001) fluorite that line is fitted with a tail from each face, which falls to 31% a plane, so its field is the one that the middle would have without the faces' distortions. r²SCAN+rVV10's edges are those of a crystal that repeats the film's middle, on a Γ-centred mesh and without spin–orbit coupling. Each other method's edges are those, moved by its difference from r²SCAN+rVV10 in the bulk. r²SCAN+rVV10, PBEsol, LDA and RPBE, whose gaps are too small, are each self-consistent in the whole stack, as is TASK, whose gap is wider. The values with HSE06's edges keep r²SCAN+rVV10's potential and Fermi level in the stack. The polarisation is the Berry phase of the crystal that repeats the middle, and the displacement field adds the electrons' response to the film's field, by PBEsol's optical permittivity. A layer's offset is null where it lacks a fifth or more of the bulk's anions. A contact is a pair within 1.2 times the sum of its covalent radii, and isn't a bond where anions lie between two metals.", "known_errors": "These ideal interfaces miss our marks against measured ones, which are rough, oxidised and full of defects. Our 52 barriers with HSE06's edges are a mean of 0.6 eV (28%) off, counting three that we couldn't calculate as wholly wrong, and their changes between electrodes 0.47 eV (94%), with 71% of signs right. In GaN the Fermi level always came out too near the valence band, by up to 1.2 eV. In our own tests, HSE06 in the whole stack differed from its edges alone by a mean of 0.15 eV, and by up to 0.7 (25%). An electrode twice as thick moved two stacks' barriers by up to 0.07 eV (3%), and Quantum ESPRESSO matched VASP's PBEsol barriers to a mean of 0.01 eV (under 1%). The barriers' changes on switching also miss our mark. Eight are a mean of 0.7 eV (130%) from measured ones, which is worse than guessing no change. SrRuO₃'s screening length on BaTiO₃ is 2.1 and 3.4 times two measured ones. An electrode twice as thick moved two stacks' changes by 0.05 eV (14 and 10%). The four built-in voltages that we checked against measurements were a mean of 1.3 V (about 190%) off, and two had the wrong sign. These energies have no measured values to be checked against. Faces of nearly the same energy can have very different barriers, and the search can miss a lower one. Between HfO₂, Hf₀.₅Zr₀.₅O₂ and ZrO₂ on one electrode, beyond the usual shift between those films, 30% of the barriers differed by over 0.25 eV (14% of their mean), and the worst by 2.5 eV, which can reverse the change on switching. So such a difference may come from the face that was found, and not from the film or electrode.", "numerical_checks": {"polarised_upwards": "The relaxation took 8 DFT points, and left a largest force of 0.023 eV/Å. With the faces' tails fitted, r²SCAN+rVV10's voltage across the film, as the top's barrier less the bottom's, is -1.37 V, where a plain line gives -1.44. A single point with spin ended with moments of up to 1.36 µB, on Ru, and an energy 1.228 eV a cell lower. A finer k-mesh moves PBEsol's barriers by up to 0.014 eV (0.4% of its gap), and the voltage across the film from -1.218 to -1.207 V (by 1%). Spin moves r²SCAN+rVV10's barriers by up to 0.102 eV (2.2% of its gap), and the voltage across the film from -1.370 to -1.465 V (by 7%).", "polarised_downwards": "The relaxation took 6 DFT points, and left a largest force of 0.033 eV/Å. With the faces' tails fitted, r²SCAN+rVV10's voltage across the film, as the top's barrier less the bottom's, is 1.13 V, where a plain line gives 1.12. A single point with spin ended with moments of up to 1.27 µB, on Ru, and an energy 1.326 eV a cell lower. A finer k-mesh moves PBEsol's barriers by up to 0.008 eV (0.2% of its gap), and the voltage across the film from 0.991 to 0.994 V (by 0%). Spin moves r²SCAN+rVV10's barriers by up to 0.112 eV (2.4% of its gap), and the voltage across the film from 1.126 to 1.182 V (by 5%)."}, "doubts": ["In the capacitor that it's compared with, spin moves r²SCAN+rVV10's barriers by up to 0.140 eV (3.0% of its gap), and the voltage across the film from -1.591 to -1.704 V (by 7%).", "Some of these results are doubtful; see the notes after them."], "the_film's_bulk": {"lattice": "stress-free", "atoms_in_its_cell": 12, "that_cell's_r²SCAN+rVV10_edges_A": [5.245, 5.035, 5.057], "angles_deg": [90.0, 90.0, 90.0], "gaps_eV": {"r²SCAN+rVV10": 4.59, "PBEsol": 4.03, "LDA": 3.97, "RPBE": 4.14, "TASK": 5.33, "HSE06": 5.75}, "the_polar_phase's_r²SCAN+rVV10_polarisation_across_the_film_uC_per_cm2": 54.7, "its_PBEsol_optical_permittivity": 5.22}, "the_electrodes": {"crystal": "rutile RuO₂", "face": "O-ended RuO₂(100)", "r²SCAN+rVV10_bulk_a_b_c_A": [4.474, 4.474, 3.113], "principal_strains_to_fit_the_film_percent": [-1.3, -4.0], "atomic_planes": 15, "atoms_in_its_first_plane": {"O": 6}}, "on_switching": {"about": "Each polarity has its own lowest interfaces, so these include any change in their bonding or registry, which a real electrode may not follow. The effective screening length is ε₀ times the barrier's change over the displacement field's, and is negative where that bonding outweighs the imperfect screening.", "the_bottom_electrode": {"electron_barrier_with_the_polarisation_pointing_away_less_towards_it_eV": {"r²SCAN+rVV10": 1.61, "PBEsol": 1.46, "LDA": 1.46, "RPBE": 1.47, "TASK": 1.75, "the_methods_agree_in_sign": "yes", "PBEsol_on_a_finer_k-mesh": 1.45, "r²SCAN+rVV10_with_spin": 1.71}, "r²SCAN+rVV10_effective_screening_length_A": 0.192}, "the_top_electrode": {"electron_barrier_with_the_polarisation_pointing_away_less_towards_it_eV": {"r²SCAN+rVV10": 0.89, "PBEsol": 0.75, "LDA": 0.75, "RPBE": 0.78, "TASK": 0.98, "the_methods_agree_in_sign": "yes", "PBEsol_on_a_finer_k-mesh": 0.75, "r²SCAN+rVV10_with_spin": 0.93}, "r²SCAN+rVV10_effective_screening_length_A": 0.106}, "built-in_voltage_as_the_top's_electron_barrier_less_the_bottom's_interpolated_to_no_displacement_field_V": {"r²SCAN+rVV10": -0.19, "PBEsol": -0.17, "LDA": -0.16, "RPBE": -0.17, "TASK": -0.21, "the_methods_agree_in_sign": "yes"}, "mean_of_the_two_electron_barriers_upwards_less_downwards_eV": {"r²SCAN+rVV10": 0.36, "PBEsol": 0.35, "LDA": 0.36, "RPBE": 0.35, "TASK": 0.39, "the_methods_agree_in_sign": "yes"}, "energy_polarised_upwards_less_downwards_J_per_m2": {"r²SCAN+rVV10": 0.35, "PBEsol": 0.33, "LDA": 0.36, "RPBE": 0.27, "the_methods_agree_in_sign": "yes", "PBEsol_on_a_finer_k-mesh": 0.32, "r²SCAN+rVV10_with_spin": 0.37}, "r²SCAN+rVV10_voltage_on_the_top_electrode_that_would_make_both_equally_stable_to_first_order_V": -0.47}, "what_the_change_does": {"about": "These are against the same capacitor with no change. The changed face was searched afresh, so they include any change in its reconstruction or registry, which can outweigh a small change's own effect. The H comes from H₂ at 0 K, with no zero-point energy or correction of the molecule's binding.", "without_the_change": "It stays polar, with 64% of the bulk's polarisation across its middle, though at a face it became distorted.", "polarised_upwards": {"outcome": "It stays polar, with 71% of the bulk's polarisation across its middle.", "shift_of_the_top's_electron_barrier_eV": {"r²SCAN+rVV10": 0.1, "PBEsol": 0.11, "LDA": 0.12, "RPBE": 0.1, "TASK": 0.09, "the_methods_agree_in_sign": "yes"}, "energy_of_the_change_eV_for_each_atom_added": {"r²SCAN+rVV10": -0.82, "PBEsol": -0.77, "LDA": -0.92, "RPBE": -0.51, "the_methods_agree_in_sign": "yes", "PBEsol_on_a_finer_k-mesh": -0.78, "r²SCAN+rVV10_with_spin": -0.71}}, "polarised_downwards": {"outcome": "It stays polar, with 77% of the bulk's polarisation across its middle.", "shift_of_the_top's_electron_barrier_eV": {"r²SCAN+rVV10": -0.61, "PBEsol": -0.58, "LDA": -0.56, "RPBE": -0.56, "TASK": -0.66, "the_methods_agree_in_sign": "yes"}, "energy_of_the_change_eV_for_each_atom_added": {"r²SCAN+rVV10": -1.39, "PBEsol": -1.31, "LDA": -1.51, "RPBE": -0.96, "the_methods_agree_in_sign": "yes", "PBEsol_on_a_finer_k-mesh": -1.31, "r²SCAN+rVV10_with_spin": -1.31}}}, "polarised_upwards": {"outcome": "It stays polar, with 71% of the bulk's polarisation across its middle.", "between_the_outermost_cation_planes_A": 17.73, "barriers_at_the_bottom_and_top_eV": {"HSE06's edges on r²SCAN+rVV10's line-up": {"for_electrons": [4.03, 2.66], "for_holes": [1.72, 3.09]}, "r²SCAN+rVV10": {"for_electrons": [3.61, 2.24], "for_holes": [0.99, 2.36]}, "PBEsol": {"for_electrons": [3.11, 1.89], "for_holes": [0.92, 2.14]}, "LDA": {"for_electrons": [3.07, 1.85], "for_holes": [0.91, 2.12]}, "RPBE": {"for_electrons": [3.23, 2.0], "for_holes": [0.91, 2.14]}, "TASK": {"for_electrons": [4.17, 2.66], "for_holes": [1.16, 2.67]}, "PBEsol_on_a_finer_k-mesh": {"for_electrons": [3.11, 1.91], "for_holes": [0.92, 2.12]}, "r²SCAN+rVV10_with_spin": {"for_electrons": [3.6, 2.14], "for_holes": [1.0, 2.46]}}, "upward_field_in_the_film_MV_per_cm": {"r²SCAN+rVV10": -7.7, "PBEsol": -6.9, "LDA": -6.9, "RPBE": -7.0, "TASK": -8.5}, "r²SCAN+rVV10_in_the_middle": {"upward_polarisation_of_its_structure_at_no_field_uC_per_cm2": 38.9, "upward_displacement_field_uC_per_cm2": 35.3, "strain_across_the_film_percent": 0.3}, "r²SCAN+rVV10_cation_planes_from_the_bottom": {"height_A": [0.0, 2.5, 5.08, 7.61, 10.15, 12.68, 15.23, 17.73], "cations'_offset_above_their_layer's_anions_A": [null, 0.16, 0.21, 0.22, 0.22, 0.22, 0.22, null], "that_offset_in_the_bulk_A": [0.29, 0.29, 0.29, 0.29, 0.29, 0.29, 0.29, 0.29], "states_at_the_Fermi_level_per_eV_and_cation": [0.055, 0.0034, 0.00044, 3.2e-05, 1e-05, 9.7e-05, 0.0016, 0.031], "nearest_phase_of_each_pair_of_neighbouring_layers": ["polar upwards, but distorted", "polar upwards", "polar upwards", "polar upwards", "polar upwards", "polar upwards", "polar upwards"], "cations'_mean_Bader_charge_e": [2.66, 2.67, 2.67, 2.67, 2.67, 2.67, 2.67, 2.62]}, "r²SCAN+rVV10_interfaces": {"bottom": {"outermost_cations_to_the_electrode's_first_plane_A": 1.7, "that_plane's_buckling_A": 0.4, "outermost_non-metals'_heights_beyond_those_cations_A": {"O": [1.08, 1.15, 1.2, 1.22, 1.28, 1.52]}, "contacts_from_the_film_to_the_electrode": [{"pair": "O–Ru", "per_nm2": 7.6, "shortest_and_mean_A": [1.82, 1.92]}, {"pair": "Hf–O", "per_nm2": 6.3, "shortest_and_mean_A": [2.12, 2.35]}, {"pair": "Zr–O", "per_nm2": 5.0, "shortest_and_mean_A": [2.14, 2.32]}, {"pair": "Zr–Ru", "per_nm2": 7.6, "shortest_and_mean_A": [2.93, 3.36]}, {"pair": "Hf–Ru", "per_nm2": 6.3, "shortest_and_mean_A": [3.06, 3.21]}], "the_film_is_reconstructed_here": "Its atoms under the outermost cations lie up to 0.8 Å from the bulk's sites.", "Bader_charge_of_the_electrode's_nearer_half_e_per_nm2": -0.8, "outermost_non-metals'_mean_Bader_charges_e": {"O": -1.05}, "search": "PET-MAD relaxed 192 structures, and DFT tried 4. In J/m² over the chosen one they had 0.00, 0.00, 0.01, 0.05 in r²SCAN+rVV10, roughly, and 0.00, 0.00, 0.00, 0.14 on PET-MAD."}, "top": {"outermost_cations_to_the_electrode's_first_plane_A": 1.42, "that_plane's_buckling_A": 0.35, "outermost_non-metals'_heights_beyond_those_cations_A": {"H": [1.14, 1.48, 1.95], "O": [0.41, 0.62, 0.75, 0.83, 1.15, 1.22]}, "contacts_from_the_film_to_the_electrode": [{"pair": "H–O", "per_nm2": 1.3, "shortest_and_mean_A": [0.98, 0.98]}, {"pair": "O–Ru", "per_nm2": 6.3, "shortest_and_mean_A": [1.98, 2.04]}, {"pair": "Zr–O", "per_nm2": 7.6, "shortest_and_mean_A": [2.03, 2.25]}, {"pair": "Hf–O", "per_nm2": 6.3, "shortest_and_mean_A": [2.06, 2.13]}, {"pair": "Hf–Ru", "per_nm2": 6.3, "shortest_and_mean_A": [2.73, 3.26]}, {"pair": "Zr–Ru", "per_nm2": 6.3, "shortest_and_mean_A": [2.77, 3.18]}], "bonds_between_non-metals": [{"pair": "O–H", "per_nm2": 2.5, "shortest_and_mean_A": [0.98, 0.99]}], "the_film_is_reconstructed_here": "Its atoms under the outermost cations lie up to 0.7 Å from the bulk's sites.", "how_its_atoms_are_counted": "Some like atoms of neighbouring planes overlap in height. ", "Bader_charge_of_the_electrode's_nearer_half_e_per_nm2": -4.32, "outermost_non-metals'_mean_Bader_charges_e": {"H": 0.65, "O": -1.23}, "search": "PET-MAD relaxed 192 structures, and DFT tried 4. In J/m² over the chosen one they had 0.04, 0.04, 0.00, 0.09 in r²SCAN+rVV10, roughly, and -0.04, -0.03, 0.00, 0.03 on PET-MAD."}}, "r²SCAN+rVV10_structure": {"formula": "O156Hf24Zr24H3Ru30", "cell_A": [[5.245, 0.0, 0.0], [0.005, 15.105, 0.0], [1.67, 6.332, 32.284]], "only_these_atoms_are_printed": "those from 0.7 Å inside the outermost cations' planes to 3.7 Å outside", "atoms_x_y_z_A": "O 4.27 12.64 -3.60; O 0.97 2.35 -3.58; O 0.82 10.06 -3.55; O 2.61 7.50 -3.48; O 4.48 4.91 -3.44; Ru 2.63 13.44 -2.76; Ru 1.21 0.53 -2.73; Ru 4.47 10.91 -2.70; Ru 0.99 8.30 -2.67; Ru 2.88 5.72 -2.63; Ru 4.72 3.11 -2.62; O 2.80 11.71 -1.87; O 4.93 1.27 -1.80; O 4.59 9.14 -1.76; O 1.01 14.01 -1.66; O 1.34 6.54 -1.64; O 2.34 1.33 -1.52; O 3.29 4.03 -1.47; O 0.17 11.56 -1.28; O 3.94 6.53 -1.22; O 0.65 3.72 -1.20; O 3.59 14.05 -1.15; O 1.80 9.12 -1.08; Zr 2.35 2.68 -0.04; Hf 4.94 5.11 -0.04; Hf 5.01 15.07 -0.03; Zr 2.45 7.46 0.02; Hf 0.14 9.91 0.04; Zr 2.66 12.63 0.05; Hf 5.10 7.25 17.58; Zr 2.42 10.17 17.60; Hf 5.22 2.67 17.68; Zr 2.62 14.96 17.72; Hf 5.23 12.82 17.85; Zr 2.55 4.83 17.92; O 4.46 0.82 18.13; O 1.67 1.57 18.34; O 3.78 11.39 18.47; O 1.55 6.48 18.56; O 3.70 3.47 18.87; H 4.81 0.28 18.87; O 1.39 13.88 18.91; O 5.12 8.82 18.94; O 4.14 6.07 19.00; O 1.01 3.80 19.20; H 4.19 9.03 19.21; O 1.09 11.39 19.24; O 2.59 8.90 19.26; O 4.02 13.82 19.26; H 1.76 11.96 19.67; Ru 2.71 7.04 20.22; Ru 1.18 1.99 20.25; Ru 4.59 4.48 20.32; Ru 4.42 12.05 20.34; Ru 1.03 9.57 20.39; Ru 2.51 14.60 20.47; O 2.93 5.27 21.07; O 2.80 12.74 21.13; O 1.20 7.82 21.17; O 4.66 10.32 21.18; O 4.80 2.73 21.20; O 1.00 0.27 21.23"}}, "polarised_downwards": {"outcome": "It stays polar, with 77% of the bulk's polarisation across its middle.", "between_the_outermost_cation_planes_A": 17.7, "barriers_at_the_bottom_and_top_eV": {"HSE06's edges on r²SCAN+rVV10's line-up": {"for_electrons": [2.42, 3.55], "for_holes": [3.32, 2.2]}, "r²SCAN+rVV10": {"for_electrons": [2.0, 3.12], "for_holes": [2.59, 1.46]}, "PBEsol": {"for_electrons": [1.66, 2.65], "for_holes": [2.36, 1.37]}, "LDA": {"for_electrons": [1.6, 2.61], "for_holes": [2.36, 1.36]}, "RPBE": {"for_electrons": [1.77, 2.78], "for_holes": [2.37, 1.36]}, "TASK": {"for_electrons": [2.42, 3.64], "for_holes": [2.9, 1.68]}, "PBEsol_on_a_finer_k-mesh": {"for_electrons": [1.66, 2.65], "for_holes": [2.36, 1.37]}, "r²SCAN+rVV10_with_spin": {"for_electrons": [1.89, 3.07], "for_holes": [2.7, 1.52]}}, "upward_field_in_the_film_MV_per_cm": {"r²SCAN+rVV10": 6.4, "PBEsol": 5.6, "LDA": 5.7, "RPBE": 5.7, "TASK": 6.9}, "r²SCAN+rVV10_in_the_middle": {"upward_polarisation_of_its_structure_at_no_field_uC_per_cm2": -42.0, "upward_displacement_field_uC_per_cm2": -39.0, "strain_across_the_film_percent": 0.3}, "r²SCAN+rVV10_cation_planes_from_the_bottom": {"height_A": [0.0, 2.46, 5.01, 7.55, 10.09, 12.62, 15.18, 17.7], "cations'_offset_above_their_layer's_anions_A": [null, -0.22, -0.23, -0.23, -0.23, -0.23, -0.19, null], "that_offset_in_the_bulk_A": [-0.29, -0.29, -0.29, -0.29, -0.29, -0.29, -0.29, -0.29], "states_at_the_Fermi_level_per_eV_and_cation": [0.049, 0.0025, 0.00016, 1.3e-05, 1.1e-05, 0.00014, 0.0016, 0.031], "nearest_phase_of_each_pair_of_neighbouring_layers": ["polar downwards, but distorted", "polar downwards", "polar downwards", "polar downwards", "polar downwards", "polar downwards", "polar downwards"], "cations'_mean_Bader_charge_e": [2.62, 2.66, 2.67, 2.67, 2.67, 2.67, 2.67, 2.66]}, "r²SCAN+rVV10_interfaces": {"bottom": {"outermost_cations_to_the_electrode's_first_plane_A": 1.48, "that_plane's_buckling_A": 0.53, "outermost_non-metals'_heights_beyond_those_cations_A": {"O": [0.76, 0.77, 0.86, 0.99, 1.04, 1.26]}, "contacts_from_the_film_to_the_electrode": [{"pair": "O–Ru", "per_nm2": 7.6, "shortest_and_mean_A": [1.86, 2.02]}, {"pair": "Hf–O", "per_nm2": 5.0, "shortest_and_mean_A": [2.03, 2.09]}, {"pair": "Zr–O", "per_nm2": 6.3, "shortest_and_mean_A": [2.03, 2.18]}, {"pair": "Hf–Ru", "per_nm2": 7.6, "shortest_and_mean_A": [2.67, 3.32]}, {"pair": "Zr–Ru", "per_nm2": 7.6, "shortest_and_mean_A": [2.93, 3.22]}], "the_film_is_reconstructed_here": "Its atoms under the outermost cations lie up to 0.7 Å from the bulk's sites.", "Bader_charge_of_the_electrode's_nearer_half_e_per_nm2": -2.38, "outermost_non-metals'_mean_Bader_charges_e": {"O": -1.15}, "search": "PET-MAD relaxed 192 structures, and DFT tried 4. In J/m² over the chosen one they had 0.00, 0.00, 0.06, 0.03 in r²SCAN+rVV10, roughly, and 0.00, 0.00, 0.05, 0.08 on PET-MAD."}, "top": {"outermost_cations_to_the_electrode's_first_plane_A": 1.66, "that_plane's_buckling_A": 0.36, "outermost_non-metals'_heights_beyond_those_cations_A": {"H": [1.21, 1.47, 1.53], "O": [1.16, 1.17, 1.18, 1.27, 1.32, 1.36]}, "contacts_from_the_film_to_the_electrode": [{"pair": "O–Ru", "per_nm2": 7.6, "shortest_and_mean_A": [1.97, 2.01]}, {"pair": "Hf–O", "per_nm2": 6.3, "shortest_and_mean_A": [2.11, 2.3]}, {"pair": "Zr–O", "per_nm2": 5.0, "shortest_and_mean_A": [2.11, 2.29]}, {"pair": "Zr–Ru", "per_nm2": 6.3, "shortest_and_mean_A": [2.95, 3.35]}, {"pair": "Hf–Ru", "per_nm2": 6.3, "shortest_and_mean_A": [3.04, 3.26]}], "bonds_between_non-metals": [{"pair": "O–H", "per_nm2": 3.8, "shortest_and_mean_A": [0.99, 0.99]}], "the_film_is_reconstructed_here": "Its atoms under the outermost cations lie up to 0.6 Å from the bulk's sites.", "Bader_charge_of_the_electrode's_nearer_half_e_per_nm2": -2.02, "outermost_non-metals'_mean_Bader_charges_e": {"H": 0.67, "O": -1.21}, "search": "PET-MAD relaxed 192 structures, and DFT tried 4. In J/m² over the chosen one they had 0.00, 0.02, 0.03, 0.03 in r²SCAN+rVV10, roughly, and 0.00, 0.03, 0.04, 0.07 on PET-MAD."}}, "r²SCAN+rVV10_structure": {"formula": "O156Hf24Zr24H3Ru30", "cell_A": [[5.245, 0.0, 0.0], [0.005, 15.105, 0.0], [1.922, 1.203, 32.25]], "only_these_atoms_are_printed": "those from 0.7 Å inside the outermost cations' planes to 3.7 Å outside", "atoms_x_y_z_A": "O 0.52 15.09 -3.44; O 2.24 12.63 -3.44; O 3.98 2.44 -3.41; O 4.02 10.08 -3.39; O 0.47 7.55 -3.33; O 2.28 5.01 -3.28; Ru 0.64 13.35 -2.64; Ru 2.41 10.87 -2.62; Ru 4.19 0.71 -2.57; Ru 4.12 8.33 -2.51; Ru 0.66 5.79 -2.49; Ru 2.47 3.20 -2.48; O 0.81 11.54 -1.75; O 2.45 9.12 -1.64; O 2.61 1.38 -1.57; O 4.18 14.06 -1.38; O 4.30 6.55 -1.33; O 0.05 1.43 -1.26; O 1.09 4.16 -1.22; O 3.43 11.58 -1.04; O 1.63 6.70 -0.99; O 3.68 3.73 -0.86; O 1.39 13.85 -0.77; O 4.83 9.16 -0.76; Hf 5.13 12.49 -0.22; Zr 2.79 15.07 -0.10; Zr 2.72 5.28 -0.07; Hf 0.14 2.83 0.07; Zr 3.03 9.94 0.12; Hf 0.15 7.51 0.20; Hf 5.22 10.21 17.61; Zr 2.58 7.51 17.63; Zr 2.83 12.76 17.70; Zr 2.91 2.36 17.71; Hf 0.16 5.08 17.73; Hf 0.33 15.04 17.84; O 1.72 6.11 18.86; O 3.42 10.97 18.87; O 4.67 1.43 18.88; H 2.47 4.69 18.91; O 1.40 13.67 18.98; O 5.18 8.65 19.03; O 3.12 3.96 19.06; O 2.04 1.09 19.16; H 5.04 7.67 19.17; H 3.03 10.13 19.23; O 4.00 13.69 19.29; O 4.34 6.32 19.32; O 0.68 11.08 19.40; O 0.45 3.87 19.49; O 2.53 8.57 19.52; Ru 0.63 2.03 20.34; Ru 2.49 14.54 20.37; Ru 4.39 11.98 20.43; Ru 2.74 6.85 20.50; Ru 4.27 4.67 20.52; Ru 0.94 9.43 20.53; O 0.89 0.24 21.18; O 2.78 12.79 21.25; O 4.40 2.84 21.30; O 4.60 10.24 21.34; O 1.14 7.67 21.37"}}, "notes_on_the_results": {"doubts": ["With the film polarised upwards, the top electrode's plane 1, counted from the film, rearranged, with atoms 0.5 Å (rms) from its crystal's sites.", "With the film polarised upwards, spin moves r²SCAN+rVV10's barriers by up to 0.102 eV (2.2% of its gap), and the voltage across the film from -1.370 to -1.465 V (by 7%).", "With the film polarised downwards, spin moves r²SCAN+rVV10's barriers by up to 0.112 eV (2.4% of its gap), and the voltage across the film from 1.126 to 1.182 V (by 5%).", "Spin moves one of its differences of energy by 0.33 eV a cell (by 13%), as is shown beside it."]}, "run_times": ["r²SCAN+rVV10 relaxation of the film's bulk crystal in VASP (12 atoms): 974 s on 32 vCPUs (AMD EPYC).", "r²SCAN+rVV10, PBEsol, LDA, RPBE, TASK band edges of the film's bulk crystal in VASP (12 atoms): 110 s on 32 vCPUs (AMD EPYC).", "HSE06 band edges of the film's bulk crystal in VASP (12 atoms): 2,856 s on 32 vCPUs (AMD EPYC).", "r²SCAN+rVV10 Berry phases and PBEsol optical permittivity of the film's bulk crystal in VASP (12 atoms): 1,084 s on 32 vCPUs (AMD EPYC).", "r²SCAN+rVV10 relaxation of an electrode's bulk crystal in VASP (6 atoms): 665 s on 16 vCPUs (AMD EPYC).", "r²SCAN+rVV10 relaxation and single points of a molecule in VASP (2 atoms): 117 s on 16 vCPUs (AMD EPYC).", "search for an interface's structure with the learned potential PET-MAD, 4 runs (162 to 165 atoms): 724 to 1,305 s each on 32 vCPUs (AMD EPYC, Intel Xeon).", "first relaxation of a capacitor with the learned potential PET-MAD, 18 runs (198 to 237 atoms): 19 to 32 s each on 8 vCPUs (AMD EPYC, Intel Xeon).", "r²SCAN+rVV10 relaxation of a capacitor in VASP, with steps from PET-MAD, 19 runs (198 to 237 atoms): 2,426 to 11,093 s each on 32 vCPUs (AMD EPYC, Intel Xeon).", "r²SCAN+rVV10 single point of a capacitor in VASP, with Bader charges by critic2, 3 runs (234 to 237 atoms): 2,506 to 4,397 s each on 32 vCPUs (AMD EPYC).", "PBEsol, LDA, RPBE single points of a capacitor in VASP, 3 runs (234 to 237 atoms): 1,824 to 2,669 s each on 32 vCPUs (AMD EPYC, Intel Xeon).", "PBEsol single point of a capacitor in VASP, 3 runs (234 to 237 atoms): 2,049 to 3,593 s each on 32 vCPUs (AMD EPYC, Intel Xeon).", "r²SCAN+rVV10 single point of a capacitor with spin in VASP, 3 runs (234 to 237 atoms): 4,311 to 4,965 s each on 32 vCPUs (AMD EPYC).", "TASK single point of a capacitor in VASP, 3 runs (234 to 237 atoms): 2,036 to 2,730 s each on 32 vCPUs (AMD EPYC).", "r²SCAN+rVV10 band edges and Berry phase of a crystal that repeats the film's middle in VASP, 3 runs (12 atoms): 71 to 150 s each on 32 vCPUs (AMD EPYC, Intel Xeon)."]}